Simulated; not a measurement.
{"formula": "Zr3Ru", "space_group": "P4/mmm", "property": "plasma frequency and Fermi velocity", "method": {"name": "r²SCAN", "program": "The DFT code and BoltzTraP2 26.3.1", "known_error": "In our tests on 28 metals, its plasma frequencies missed the measured ones by 13% in the median and were mostly too high, most of all in the magnets Fe and FeSn, at 1.7 and 2.6 times the measured."}, "notes": ["BoltzTraP2 interpolated the bands from 228 irreducible k-points. The sums over the Fermi surface are at 300 K, without spin–orbit coupling. The plasma frequency is Drude's, unscreened. All electrons are taken to have one mean free path λ, which isn't calculated. Correlations that make electrons heavier are left out."], "values": {"plasma_frequency_eV": 4.77, "rms_fermi_velocity_1e5_m_per_s": 4.52, "resistivity_times_mean_free_path_1e-16_ohm_m2": 10.3, "lowest_plasma_frequency_eV": 3.87, "highest_plasma_frequency_eV": 5.16, "resistivity_times_mean_free_path_along_best_axis_1e-16_ohm_m2": 8.77, "resistivity_times_mean_free_path_along_worst_axis_1e-16_ohm_m2": 15.6}, "structure": {"cell": {"a": 3.281, "c": 7.477}, "sites": [["Zr", "1a", 0, 0, 0], ["Zr", "2h", 0.5, 0.5, 0.2846], ["Ru", "1b", 0, 0, 0.5]], "relaxed_in": "r²SCAN", "starting_structure": "a calculated one from the Alexandria database"}, "ground_state": {"method": "r²SCAN", "program": "dft", "energy_above_hull_meV_per_atom": 43, "magnetic_order": "none"}, "notes_on_the_results": {"notes": ["The plasma frequency is 5.16 eV in the ab plane and 3.87 along c, with a root mean square of 4.77. On their own k-mesh, these sums have 0.86 states per eV and atom at the Fermi level.", "The resistivity times λ is 8.77 × 10⁻¹⁶ Ω m² in the ab plane and 15.6 along c, with a harmonic mean of 10.3."]}, "run_times": {"this_property": ["r²SCAN single point with band energies, 3 runs (4 atoms, 576 k-points): from 12 s (bands at 105 k-points) to 19 s (bands at 228 k-points) on 4 vCPUs (Intel Xeon), summing to 44 s.", "BoltzTraP2, band interpolation and Boltzmann transport, 2 runs (4 atoms, 5 bands): 4 s (105 irreducible k-points) and 5 s (228 irreducible k-points) on 4 vCPUs (AMD EPYC).", "Together these used 3.5 vCPU-minutes."]}}